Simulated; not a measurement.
{"formula": "Sc4HfN5", "space_group": "Immm", "property": "pair of antisites", "of": {"defect": "Hf and Sc on each other's sites", "charge": 0}, "method": {"name": "r²SCAN supercell, relaxed in a fixed cell", "program": "dft", "known_error": "It wasn't checked against measurement; in our tests larger cells changed it by up to 0.52 eV, and may change it by more where the two atoms aren't neighbours or leave their sites."}, "notes": ["Two nearby atoms of unlike elements, from among Hf and Sc, were exchanged in a supercell of 60 atoms that repeats every 9.5 Å, and all atoms were relaxed in the fixed cell.", "An element's sites are numbered in the order in which the structure lists them.", "The values leave out spin–orbit coupling."], "structure": {"cell": {"a": 3.184, "b": 4.491, "c": 15.931}, "sites": [["Sc", "4i", 0, 0, 0.2014], ["Sc", "4i", 0, 0, 0.3979], ["Hf", "2a", 0, 0, 0], ["N", "2d", 0.5, 0, 0.5], ["N", "4j", 0.5, 0, 0.0974], ["N", "4j", 0.5, 0, 0.2998]], "relaxed_in": "r²SCAN", "starting_structure": "a calculated one from the Alexandria database"}, "values": {"energy_to_exchange_two_nearby_atoms_eV": -0.14}, "ground_state": {"method": "r²SCAN", "program": "dft", "energy_above_hull_meV_per_atom": 6, "magnetic_order": "none"}, "notes_on_the_results": {"notes": ["The cheapest pair is Hf–Sc1 (3.21 Å), whose exchange takes −0.14 eV. Since that is below zero, the crystal is lower with some atoms exchanged than in this order.", "The mean distance to the atoms that were nearest to each site goes from 2.23 to 2.26 Å with Sc on Hf's site (6 N) and from 2.26 to 2.23 Å with Hf on Sc1's site (6 N).", "A learned potential (PET-OMat) gave DFT its first guesses, and found no other low minimum by pushing the atoms around this pair, leaving aside any in which it goes back. Also relaxed: Hf–Sc2 (3.20 Å), 0.12 eV higher."]}, "run_times": {"this_property": ["The learned potential PET-OMat, relaxations of a supercell with an antisite pair (60 atoms, 2 defect positions): 20 s on 16 vCPUs (AMD EPYC).", "r²SCAN relaxation in a fixed cell, 3 runs (60 atoms, 3×3×3 k-mesh): from 40 s (4 steps) to 50 s (3 steps) on 16 vCPUs (AMD EPYC), summing to 2.2 min.", "r²SCAN single point, 7 runs: from 24 s (10 atoms, 1,296 k-points) to 4.2 min (60 atoms, 216 k-points) on 16 vCPUs (AMD EPYC), summing to 12 min.", "r²SCAN single point (10 atoms, 162 k-points): 12 s on 4 vCPUs (AMD EPYC).", "Together these used 3.9 vCPU-hours.", "Its runs, timed or not, include those on the perfect crystal."]}}